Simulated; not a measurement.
{"formula": "Mn4GeS8", "space_group": "R-3m", "property": "magnetic moments under pressure", "method": {"name": "r²SCAN, from cells of slightly less and more volume with the shape and atoms relaxed, at 0 K", "program": "dft", "known_error": "In our tests of r²SCAN on three strongly magnetic metals, the net moment's fall with pressure was within 12% of the measured one in two of them, but three times too small in YFe₂, and in 29 crystals whose d ln m/d ln V was 1 or more, another meta-GGA found no magnetic order in half, and typically differed by a factor of two in the rest."}, "notes": ["The remaining notes are on the crystal's structure and ground state.", "Without a U, r²SCAN can turn an insulating sulfide or selenide with moments into a metal, as r²SCAN did GaV₄S₈ in our tests, though most such metals had no gap in HSE06 either.", "r²SCAN can give a metal moments that are too large, or that the real one lacks, and can choose the wrong order."], "caution": "The crystal's structure or ground state is in some doubt; see the notes after the results.", "values": {"log_moment_slope_with_log_volume": 0.39, "hydrostatic_bulk_modulus_GPa": 44.9}, "structure": {"cell": {"a": 6.942, "c": 17.855}, "sites": [["Mn", "3a", 0, 0, 0], ["Mn", "9e", 0.5, 0, 0], ["Ge", "3b", 0, 0, 0.5], ["S", "6c", 0, 0, 0.2615], ["S", "18h", 0.1615, 0.8385, 0.5908]], "relaxed_in": "r²SCAN", "starting_structure": "a calculated one from the Alexandria database"}, "ground_state": {"method": "r²SCAN", "program": "dft", "energy_above_hull_meV_per_atom": 79, "magnetic_order": "ferromagnetic"}, "notes_on_the_results": {"notes": ["With 2% less and more volume (steps of 0.02 in ln V), and the shape and atoms relaxed, in the same magnetic order, the pressure changes by +0.96 and −0.84 GPa, which is a bulk modulus of 44.9 GPa. Each 1% of volume changes a by 0.22% and c by 0.55%.", "The integral of the spin density's size, which is 1.24 μB per atom, changes by −0.80% when squeezed and by +0.78% when stretched, so d ln m/d ln V is 0.39. The net moment changes by +0.018 and −0.009 μB per formula unit.", "The remaining notes are on the crystal's structure and ground state.", "Another structure of this formula, one built by analogy in space group F222, lies 10 meV per atom below the crystal.", "The Mn ions lie on a symmetry axis and, by a rough count from the net moment, may have their d level partly filled, and no run started from a Jahn–Teller distortion that alternates from ion to ion. So r²SCAN could have missed a gap that needs such a distortion, or an order of the orbitals or charges."]}, "run_times": {"this_property": ["r²SCAN relaxation in a fixed cell, 5 runs (13 atoms, 7×7×7 k-mesh, spin-polarised): from 10 s (2 steps) to 82 s (4 steps) on 16 vCPUs, summing to 2.8 min."]}}